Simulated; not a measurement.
{"material": "amorphous SiO₂/largely crystalline HfO₂ with an oxide layer of 50% Be and 50% Sn", "family": "dipole layers between amorphous silica and largely crystalline hafnia", "design": {"dopant": "Sn", "codopant": "Be", "share": 50}, "added_cations_1e14_per_cm2": {"Be": 3.63, "Sn": 3.63}, "method": "Learned potentials made this structure. NEP89 quenched the two films, and PET-MAD relaxed them, and then, with every mass set to 25 u, melted the middle of the stack at 5000 K, held it at 3200 K for 4.5 ps, cooled it to 1400 K in 9 ps and then to 100 K, and relaxed it. r²SCAN at 500 eV (PAW, Γ point, dipole correction) then relaxed it for up to 12 steps, towards 0.12 eV/Å. Atoms tagged 0 stayed where the potentials put them, and those tagged 2 moved as one body. The undoped stacks' and crystalline oxides' values were calculated beforehand in the DFT code, with the same PAW files. A threshold shift is the vacuum step of a blank, which is the same stack with a layer of HfO₂, less this stack's.", "check_against_measurements": "This method missed its check: for six elements, differences between mean shifts were 0.32 V off, where 0.25 was allowed and predicting no change gives 0.44. That supports a large change's direction, and not its size. The other quantities are unchecked. No measured shift was compared for Be. No measured shift was compared for Sn.", "limits": "There is no silicon channel, gate metal or fixed charge, and the layer was put at the interface by hand. The potentials have no explicit long-range electrostatics. PET-MAD's energies favour large dipoles more than r²SCAN's do, so it probably exaggerates differences between layers. The slab's free faces can set its gap. The melt's height is fixed by an assumed volume for each oxide, which the added thickness mostly repeats.", "note": "This is one small glass. Its step scatters from glass to glass by 0.6 to 1.2 V, depending on the layer, so only the mean of many is a prediction. A state's shares are as the DFT code divides it among the atoms, and another division would give other shares.", "zero_of_the_shifts": "The blank only adds HfO₂ to HfO₂, which should shift nothing, yet its vacuum step lies 0.26 ± 0.05 V from that of the stack with no layer, for an unknown cause. So the zero of these shifts is unsure by about that much, and those from the blank were mostly more negative than the measured ones.", "threshold_shift_of_all_cells_V": {"mean": -0.002, "standard_error": 0.074, "cells": 120, "mean_from_the_stack_with_no_layer": 0.257}, "r2SCAN": {"vacuum_step_hafnia_less_silica_eV": -0.756, "slab_gap_eV": 2.857, "highest_filled_state_shares": {"Si": 0.0, "O": 0.95, "Hf": 0.05, "Be": 0.0, "Sn": 0.0}, "lowest_empty_state_shares": {"Si": 0.04, "O": 0.57, "Hf": 0.04, "Be": 0.02, "Sn": 0.33}, "threshold_shift_V": -0.64, "largest_force_left_eV_per_angstrom": 0.083, "dopants": {"Be": {"effective_coordination_number": 3.35, "oxygen_bond_angstrom": 1.592, "share_of_its_oxygens_on_Si": 0.38, "share_of_its_oxygens_on_Hf": 0.54}, "Sn": {"effective_coordination_number": 5.09, "oxygen_bond_angstrom": 2.056, "share_of_its_oxygens_on_Si": 0.5, "share_of_its_oxygens_on_Hf": 0.5}}, "Si_O_Si_bridges": 42, "oxygens_on_one_Si": 12, "O_O_bonds": 0}, "structure_from_the_learned_potentials": {"cell_angstrom": [10.5, 10.5, 28.0], "elements": "Si O O Si O O O O O O O O O O Si O O O O Si O Si O Si O O O Si O O Si O Si Si O O O O O Si O O Si Si Si Si Si O O O O O O Si Si O O O Si Si Si Si O O O O O O Si Si O O O O Hf O O Hf Hf O O Hf O O O O O Hf Hf O O Hf Hf O O Hf O O O O O Hf O O O Hf Hf Hf O O Hf O O O Hf O O O O O O O O Hf O Hf Hf Hf Hf O O O O O O O O Hf Hf Hf Hf O O O Be O O O O O Sn O Be O Sn O Sn O O Sn Be O O Be", "tags": "10011111001101001000000010101101100110010001010000011001001111001111100122122122222111111222112121112121222112121222112211221121211122121222111111111111111111111111", "positions_angstrom": [[5.153, 5.118, 9.783], [6.033, 1.217, 6.244], [3.886, 8.082, 8.56], [3.762, 2.861, 11.142], [4.06, 1.754, 12.266], [9.93, 7.389, 11.122], [9.941, 0.523, 9.79], [7.759, 2.656, 11.915], [4.447, 2.524, 7.97], [1.002, 2.716, 5.207], [6.836, 6.115, 13.406], [6.672, 0.309, 12.283], [8.086, 0.843, 7.929], [1.415, 7.865, 9.626], [3.244, 1.565, 8.5], [6.092, 9.52, 7.776], [1.656, 6.27, 11.602], [9.304, 9.105, 7.978], [6.905, 5.936, 5.972], [1.547, 9.244, 5.811], [5.449, 5.414, 8.223], [9.769, 4.477, 8.439], [0.288, 3.91, 7.339], [2.596, 6.413, 5.934], [8.996, 2.086, 18.686], [10.462, 9.365, 5.531], [7.805, 9.661, 10.145], [6.982, 0.121, 6.946], [8.111, 8.59, 15.407], [3.679, 5.752, 10.073], [2.14, 1.703, 5.822], [7.234, 2.936, 16.709], [5.93, 6.676, 12.176], [4.805, 9.402, 8.747], [7.857, 9.764, 5.878], [9.079, 3.503, 9.581], [4.323, 6.432, 12.486], [8.753, 5.523, 7.749], [1.642, 5.239, 5.336], [7.119, 1.662, 13.071], [5.622, 3.816, 6.071], [9.032, 7.354, 5.915], [8.516, 5.862, 6.185], [1.578, 4.018, 15.297], [4.952, 2.414, 6.42], [10.483, 0.666, 11.308], [9.152, 8.893, 6.343], [4.192, 6.049, 5.914], [2.104, 0.169, 5.27], [2.278, 7.878, 5.229], [9.487, 4.816, 5.324], [2.881, 2.102, 9.981], [1.214, 10.126, 11.513], [5.515, 5.344, 6.587], [2.284, 7.912, 8.311], [5.232, 9.654, 10.282], [2.138, 6.531, 7.489], [2.01, 1.713, 7.458], [8.777, 10.271, 8.986], [3.15, 5.666, 11.618], [0.666, 6.648, 10.347], [9.116, 3.36, 11.251], [3.814, 0.082, 8.338], [1.738, 9.137, 7.414], [0.233, 5.442, 9.403], [9.59, 0.055, 12.601], [6.226, 5.906, 10.752], [8.216, 1.591, 14.31], [6.566, 9.612, 11.2], [0.465, 4.179, 5.749], [3.65, 2.209, 5.472], [6.432, 8.22, 12.026], [7.292, 9.995, 22.727], [2.044, 2.984, 22.744], [7.278, 8.349, 18.719], [2.044, 9.988, 22.732], [4.488, 6.481, 22.793], [2.111, 8.325, 18.603], [5.916, 2.984, 21.253], [9.732, 2.988, 22.79], [7.292, 2.991, 22.72], [0.671, 9.989, 21.26], [9.733, 6.491, 22.784], [4.499, 4.555, 17.624], [3.389, 6.601, 18.786], [6.107, 10.052, 19.105], [6.646, 0.543, 16.543], [4.83, 6.609, 17.392], [7.123, 4.44, 17.948], [2.044, 6.491, 22.743], [4.488, 2.979, 22.788], [0.674, 2.99, 21.269], [2.566, 4.639, 18.774], [0.981, 3.15, 19.125], [10.057, 4.738, 20.975], [4.92, 10.088, 17.037], [2.08, 8.236, 20.78], [0.259, 2.996, 15.281], [1.05, 9.959, 19.172], [5.046, 3.585, 10.382], [7.328, 8.238, 20.775], [10.249, 6.1, 17.465], [10.055, 8.24, 20.969], [0.909, 6.438, 19.064], [2.083, 4.741, 20.787], [8.586, 8.239, 22.357], [3.336, 1.231, 22.366], [7.315, 1.22, 18.422], [3.504, 9.797, 18.532], [7.33, 4.746, 20.771], [2.61, 1.146, 18.771], [4.487, 9.981, 22.791], [1.397, 4.573, 16.922], [9.733, 9.989, 22.783], [8.583, 1.239, 22.354], [7.327, 1.239, 20.769], [0.834, 8.27, 16.888], [8.873, 7.467, 17.783], [10.056, 1.242, 20.97], [4.8, 1.232, 20.969], [9.503, 5.836, 15.55], [3.008, 3.313, 15.05], [4.806, 4.735, 20.978], [3.336, 8.231, 22.366], [3.496, 2.979, 19.279], [2.166, 9.256, 15.259], [8.584, 4.738, 22.358], [9.492, 9.309, 16.631], [5.918, 9.985, 21.258], [4.402, 1.492, 17.616], [5.976, 8.309, 17.179], [3.006, 4.076, 11.936], [2.08, 1.244, 20.781], [4.804, 8.232, 20.975], [9.674, 0.834, 16.38], [7.293, 6.49, 22.737], [9.752, 7.046, 13.468], [0.674, 6.489, 21.266], [5.922, 6.485, 21.263], [3.339, 4.732, 22.371], [10.417, 2.579, 17.473], [1.546, 1.436, 17.2], [6.23, 6.446, 18.974], [6.151, 2.958, 19.05], [4.693, 2.942, 18.247], [8.497, 9.922, 18.289], [0.076, 9.534, 14.769], [10.368, 2.29, 11.621], [3.978, 10.404, 15.228], [9.125, 4.603, 17.978], [3.721, 1.657, 14.21], [3.453, 8.123, 16.575], [6.973, 1.812, 15.588], [6.6, 5.777, 16.386], [0.302, 8.736, 12.76], [2.034, 8.236, 13.67], [10.255, 1.116, 14.455], [1.309, 5.294, 14.383], [9.341, 4.795, 11.925], [7.766, 6.723, 15.032], [0.0, 6.007, 14.373], [1.812, 0.746, 14.277], [5.902, 2.015, 14.201], [9.419, 6.277, 12.137]]}, "structure_after_r2SCAN": {"cell_angstrom": [10.5, 10.5, 28.0], "elements": "Si O O Si O O O O O O O O O O Si O O O O Si O Si O Si O O O Si O O Si O Si Si O O O O O Si O O Si Si Si Si Si O O O O O O Si Si O O O Si Si Si Si O O O O O O Si Si O O O O Hf O O Hf Hf O O Hf O O O O O Hf Hf O O Hf Hf O O Hf O O O O O Hf O O O Hf Hf Hf O O Hf O O O Hf O O O O O O O O Hf O Hf Hf Hf Hf O O O O O O O O Hf Hf Hf Hf O O O Be O O O O O Sn O Be O Sn O Sn O O Sn Be O O Be", "tags": "10011111001101001000000010101101100110010001010000011001001111001111100122122122222111111222112121112121222112121222112211221121211122121222111111111111111111111111", "positions_angstrom": [[5.15, 5.102, 9.772], [6.033, 1.217, 6.244], [3.886, 8.082, 8.56], [3.784, 2.846, 11.11], [4.13, 1.71, 12.18], [9.922, 7.357, 11.048], [9.953, 0.541, 9.734], [7.758, 2.621, 11.827], [4.447, 2.524, 7.97], [1.002, 2.716, 5.207], [6.906, 6.06, 13.318], [6.694, 0.266, 12.244], [8.086, 0.843, 7.929], [1.43, 7.854, 9.631], [3.244, 1.565, 8.5], [6.092, 9.52, 7.776], [1.651, 6.214, 11.568], [9.304, 9.105, 7.978], [6.905, 5.936, 5.972], [1.547, 9.244, 5.811], [5.449, 5.414, 8.223], [9.769, 4.477, 8.439], [0.288, 3.91, 7.339], [2.596, 6.413, 5.934], [9.088, 1.972, 18.547], [10.462, 9.365, 5.531], [7.83, 9.637, 10.131], [6.982, 0.121, 6.946], [8.24, 8.466, 15.282], [3.681, 5.734, 10.072], [2.14, 1.703, 5.822], [7.383, 2.791, 16.587], [5.956, 6.641, 12.14], [4.805, 9.402, 8.747], [7.857, 9.764, 5.878], [9.085, 3.484, 9.554], [4.353, 6.39, 12.476], [8.753, 5.523, 7.749], [1.642, 5.239, 5.336], [7.156, 1.626, 12.996], [5.622, 3.816, 6.071], [9.032, 7.354, 5.915], [8.516, 5.862, 6.185], [1.646, 3.912, 15.11], [4.952, 2.414, 6.42], [10.509, 0.642, 11.243], [9.152, 8.893, 6.343], [4.192, 6.049, 5.914], [2.104, 0.169, 5.27], [2.278, 7.878, 5.229], [9.487, 4.816, 5.324], [2.859, 2.115, 9.966], [1.245, 10.108, 11.41], [5.515, 5.344, 6.587], [2.284, 7.912, 8.311], [5.243, 9.638, 10.276], [2.138, 6.531, 7.489], [2.01, 1.713, 7.458], [8.778, 10.272, 8.974], [3.158, 5.638, 11.62], [0.684, 6.618, 10.316], [9.128, 3.329, 11.218], [3.814, 0.082, 8.338], [1.738, 9.137, 7.414], [0.254, 5.415, 9.381], [9.615, -0.022, 12.504], [6.236, 5.887, 10.713], [8.288, 1.542, 14.187], [6.584, 9.573, 11.174], [0.465, 4.179, 5.749], [3.65, 2.209, 5.472], [6.459, 8.18, 11.991], [7.375, 9.804, 22.487], [2.127, 2.793, 22.504], [7.343, 8.174, 18.488], [2.128, 9.798, 22.492], [4.571, 6.29, 22.553], [2.198, 8.151, 18.383], [6.0, 2.793, 21.013], [9.815, 2.797, 22.55], [7.375, 2.8, 22.48], [0.755, 9.798, 21.02], [9.816, 6.3, 22.544], [4.594, 4.376, 17.407], [3.497, 6.436, 18.548], [6.166, 9.875, 18.855], [6.74, 0.405, 16.35], [4.9, 6.428, 17.132], [7.214, 4.297, 17.848], [2.127, 6.3, 22.503], [4.571, 2.788, 22.548], [0.757, 2.799, 21.029], [2.681, 4.466, 18.559], [1.092, 2.969, 18.891], [10.14, 4.548, 20.735], [5.03, 9.934, 16.823], [2.163, 8.046, 20.54], [0.322, 2.9, 15.084], [1.108, 9.76, 18.916], [5.058, 3.567, 10.346], [7.412, 8.047, 20.535], [10.347, 5.946, 17.265], [10.138, 8.049, 20.729], [1.013, 6.266, 18.849], [2.166, 4.55, 20.547], [8.67, 8.048, 22.117], [3.419, 1.04, 22.126], [7.439, 1.058, 18.234], [3.566, 9.637, 18.264], [7.413, 4.556, 20.531], [2.677, 0.997, 18.518], [4.57, 9.79, 22.551], [1.477, 4.452, 16.723], [9.816, 9.798, 22.543], [8.666, 1.048, 22.114], [7.41, 1.049, 20.529], [0.923, 8.074, 16.67], [8.964, 7.313, 17.588], [10.139, 1.051, 20.73], [4.884, 1.041, 20.729], [9.574, 5.64, 15.358], [3.082, 3.223, 14.886], [4.889, 4.544, 20.738], [3.419, 8.04, 22.126], [3.593, 2.798, 19.056], [2.269, 9.131, 15.068], [8.667, 4.548, 22.118], [9.62, 9.179, 16.507], [6.001, 9.794, 21.018], [4.446, 1.349, 17.328], [6.053, 8.123, 16.936], [3.036, 4.045, 11.928], [2.163, 1.053, 20.541], [4.887, 8.042, 20.735], [9.7, 0.725, 16.232], [7.377, 6.299, 22.496], [9.822, 6.996, 13.377], [0.758, 6.299, 21.026], [6.006, 6.294, 21.023], [3.422, 4.541, 22.131], [10.46, 2.462, 17.29], [1.582, 1.269, 16.969], [6.318, 6.263, 18.75], [6.208, 2.766, 18.838], [4.772, 2.768, 18.008], [8.579, 9.76, 18.135], [0.171, 9.455, 14.632], [10.375, 2.257, 11.601], [4.078, 10.25, 15.004], [9.222, 4.474, 17.814], [3.803, 1.555, 14.114], [3.538, 7.938, 16.305], [7.073, 1.714, 15.466], [6.713, 5.589, 16.227], [0.343, 8.684, 12.635], [2.104, 8.168, 13.451], [10.32, 1.025, 14.331], [1.397, 5.204, 14.207], [9.351, 4.76, 11.897], [7.866, 6.602, 14.943], [0.07, 5.891, 14.2], [1.891, 0.66, 14.138], [5.958, 1.972, 14.129], [9.394, 6.249, 12.065]]}, "run_times": ["melt and quench of 2 cells with the learned potential PET-MAD, 64 runs (164 atoms): 2,167 to 7,486 s each on 4 vCPUs (AMD EPYC, Intel Xeon).", "r²SCAN relaxation, 128 runs (164 atoms): 135 to 988 s each on 16 vCPUs (AMD EPYC, Intel Xeon).", "HSE06 single point, 4 runs (164 atoms): 730 to 1,393 s each on 16 vCPUs (AMD EPYC, Intel Xeon)."]}